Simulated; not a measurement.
{"property": "core-level binding energies and their shifts (XPS)", "surface": "Ge(100)-(2×1), with one OH and one H on each dimer, and every OH on the same side of the row", "species": "RuO4 (ruthenium tetroxide), after a reaction on the surface. It has become HO4Ru (with H from the slab, bonded to the surface's Ge). Within the slab 1 Ge–Ge and 1 Ge–H bonds opened.", "structure_from": "r²SCAN+rVV10 in our DFT code relaxed it, after a search with a learned potential. That search was for the whole adsorbate and met this product on the way, so other products may lie lower, and the barrier to it wasn't calculated. In that functional it lies at -3.63 eV from the clean slab and the free adsorbate.", "series": ["Core levels of the products of the adsorption of compounds of Ru on Ge(100)-(2×1), with one OH and one H on each dimer, and every OH on the same side of the row, changing the ligands", "Core levels of the products of the adsorption of RuO4 on the hydroxylated (100) faces of Si and Ge, changing the share of Ge", "Core levels of the products of the adsorption of RuO4 on Ge(100), changing how the surface is ended"], "slab": "The slab was cut from the bulk crystal, with 7 atomic layers and an H-capped back. The lowest 2 layers and their H are held. The best arrangements from annealing with the learned potential PET-MAD-S were at most 0.01 eV lower in DFT. Here its cell has 56 Ge, 24 H, 8 O and Ru in all, on 1.28 nm², which makes 0.78 of the added species per nm².", "definition": "A binding energy is the energy that takes one electron out of that atom's core shell, with the other electrons relaxed and the nuclei held, as in the main line of an X-ray photoelectron spectrum (XPS). It counts from the clean face's vacuum level, with the substrate's own lines held where they are on the clean face, as spectra are aligned in practice. A measured spectrum counts from the sample's Fermi level, and so lies several eV lower, so it's the distances between the lines here, the substrate's included, that compare with one. A shift is this line less the other, so that a positive one is a higher binding energy. Its initial-state part is the change in the depth of the shell's Kohn–Sham level without a hole, and its final-state part is the rest, which is negative where the hole is better screened. Satellites, multiplets and vibrations are left out.", "method": "Plane-wave PAW DFT in VASP 6.6.1, in r²SCAN, HSE06 and PBEsol, all on that one structure, with a cutoff of 450 eV, real-space projectors, Gaussian smearing of 0.05 eV, a shifted 2×2 mesh, and the Coulomb kernel cut off across the vacuum. The PAW files are Ge_d, H, O and Ru. Each energy is the difference of two self-consistent total energies, with and without the hole (ΔSCF). The hole is spherical and has no spin, and the rest of the core is frozen. The runs have no spin. The electron leaves the slab. Our own classical correction turns the thin slab, with a hole in every cell, into a thick solid with one hole. It treats the hole as a charge in a layered dielectric (after Komsa and Pasquarello, Phys. Rev. Lett. 110, 095505, 2013), whose permittivity is the slab's own answer to a field in r²SCAN. With a hole the bands' fillings are held, with few or no empty bands, so VASP's warnings of too few bands and of their order are expected. The energy is minimised until a step gains under 3 meV, or for at most 16 steps (twice, if those still gain over 30), in PBEsol from the ground state's orbitals, and then in each other functional from the last one's. That aims at the state which grows out of the ground state, though where the hole pulls an empty level down, electrons can drift into it. Ge's 3d shell is in the valence, so a hole in its 3p shell stands in for one in 3d. HSE06 took one point of that mesh, plus r²SCAN's change from there to the whole mesh. Charges are Bader's, from critic2, and count the hole's own. They're only a rough guide to a shift, since a hole makes its atom's basin swell, and the border between two atoms of one element moves easily. So a species' gain of Bader electrons overstates what the hole draws from the slab, most of all where its atom is bonded to the surface. A bond here is a distance within about 0.4 Å of the sum of two covalent radii.", "scale": "The calculation gives only differences, so each functional is made to match one measured line of each element, which no shift depends on: Ru 3d5/2 at 280 eV from the Fermi level in ruthenium (as given by the X-Ray Data Booklet), with HSE06 made to match r²SCAN on RuCp2 gas instead; O 1s at 539.9 eV in H2O gas (as given by Ozaki et al., 2016); Ge 3d5/2 at 36.85 eV in GeH4 gas (our estimate from the unresolved doublet's 36.9 eV in Perry and Jolly, 1973, on a later calibration). ", "known_errors": "Our lab check was on bare and ended faces of Si, Ge, diamond and SiC, small organic molecules on Si and Ge, and bare III–V faces. r²SCAN missed 31 measured shifts between two lines of one element in one sample by 0.12 eV on average, or 25% of their mean size (HSE06 by 0.12 eV and PBEsol by 0.14 eV), and by 0.6 at most, and had the right sign in 24 of the 25 of 0.2 eV or more. It missed 6 distances between lines of unlike elements by 0.17 eV on average, or 0.06% (HSE06 by 0.16 eV and PBEsol by 0.24 eV), and by 0.3 at most. In a change of those from one species or surface to another it missed by 0.23 eV, or 25% of the changes' mean size. That met our own marks. It had no case like this one, with such a species on this sort of substrate, so these values' errors may be larger. A transition metal's own line in a compound is less sure: r²SCAN missed 6 measured shifts of Ti, Cr, Fe and Co between gases by 0.45 eV on average, or 18% (HSE06 by 0.30 eV). The scale of Ru is set in a metallic crystal, and carries over to other materials less well. On such scales r²SCAN's binding energies of gases were off from measurements by -0.1 to +0.1 eV for Sn, -1.2 to -0.3 eV for Ti, -1.1 to -0.3 eV for Cr, +0.3 to +0.4 eV for Fe and +0.2 to +0.9 eV for Co (at most 0.3%), and no other element was tested. A distance between such a line and another element's has that error too, and shifts between like compounds should be surer. On the molecules by which we chose the PAW files, r²SCAN's shifts differed on average from those of all-electron PySCF, whose whole core relaxes, by 0.34 eV for Ru (5%; 3 molecules; 0.07 eV in the final-state part alone), 0.03 eV for O (2%; 8 molecules; 0.05 eV in the final-state part alone) and 0.04 eV for Ge (1%; 5 molecules; 0.10 eV in the final-state part alone). In tests on a few insulators and semiconductors, a line moved by 0.03 eV on average and 0.16 at most with the holes twice as far apart, at the same coverage (21 holes, in PBEsol); by 0.03 eV on average and 0.10 at most with a thicker slab (9 holes, in PBEsol); by 0.01 eV on average and 0.08 at most with a finer k-mesh (15 holes, in PBEsol); by 0.03 eV on average and 0.13 at most with a cutoff of 600 eV and exact projectors (9 holes, in r²SCAN). No shift of a surface species from a free molecule was checked against measurements, and such a one also has the error of the face's vacuum level. The lines are for this coverage, and include the field of the species in the other cells. In three PBEsol tests outside metals, a quarter of the coverage moved a line by 0.14 to 0.37 eV, or 14 to 27% of the species' change to the vacuum level. A line also depends on its structure: bonds 0.02 Å shorter moved one molecule's Hf 4f by 0.22 eV.", "substrate": {"about": "Its own lines are of a hole on one atom near the clean slab's middle, which is only 6 Å under its outermost atoms, moved by their initial-state shifts to the mean of that element's atoms there.", "binding_energy_eV": {"Ge 3d5/2": {"r²SCAN": 33.84, "HSE06": 33.95, "PBEsol": 33.87}}, "standard_deviation_of_those_atoms'_levels_in_r²SCAN_eV": {"Ge": 0.11}, "electronic_permittivity_in_the_slab's_middle_in_r²SCAN": 14.5, "change_of_the_vacuum_level_from_the_clean_face's_in_r²SCAN_eV": 0.67}, "lines": [{"line": "Ru 3d5/2", "atom": "Ru1", "which_is": "Ru in HO4Ru, bonded to 4 O", "atoms_like_it_with_itself": 1, "bond_lengths_ang": {"O": [1.64, 1.92, 1.94, 2.1]}, "height_over_the_clean_face's_outermost_heavy_atom_ang": 1.1, "doubt": "Its energy was slow to settle, probably as electrons drifted into a level that the hole pulls down. So every functional's value may include some or all of that transfer, and a measured line may be split, or lie higher. ", "binding_energy_eV": {"r²SCAN": 287.23, "HSE06": 287.71, "PBEsol": 286.82}, "shifts": [{"from": "free RuO4's Ru bonded to 4 O", "eV": {"r²SCAN": -8.42, "HSE06": -8.5, "PBEsol": -8.03}, "initial-state_part_in_r²SCAN_eV": -6.05, "final-state_part_in_r²SCAN_eV": -2.37}], "in_r²SCAN": {"bader_charge_without_and_with_the_hole_e": [1.49, 1.27], "species'_gain_of_bader_electrons_with_the_hole": 0.51, "correction_for_the_hole's_images_already_included_eV": 2.59}}, {"line": "O 1s", "atom": "O2", "which_is": "O in HO4Ru, bonded to Ru, and to 2 Ge of the surface", "atoms_like_it_with_itself": 1, "bond_lengths_ang": {"Ru": [2.1], "surface Ge": [1.83, 1.87]}, "height_over_the_clean_face's_outermost_heavy_atom_ang": -0.9, "binding_energy_eV": {"r²SCAN": 535.5, "HSE06": 535.49, "PBEsol": 535.62}, "shifts": [{"from": "free RuO4's O bonded to Ru", "eV": {"r²SCAN": -3.82, "HSE06": -3.89, "PBEsol": -3.8}, "initial-state_part_in_r²SCAN_eV": -1.88, "final-state_part_in_r²SCAN_eV": -1.94}], "in_r²SCAN": {"bader_charge_without_and_with_the_hole_e": [-1.21, -0.78], "species'_gain_of_bader_electrons_with_the_hole": 0.4, "correction_for_the_hole's_images_already_included_eV": 2.4}}, {"line": "O 1s", "atom": "O3", "which_is": "O in HO4Ru, bonded to Ru, and to Ge of the surface", "atoms_like_it_with_itself": 1, "bond_lengths_ang": {"Ru": [1.94], "surface Ge": [1.77]}, "height_over_the_clean_face's_outermost_heavy_atom_ang": 0.1, "binding_energy_eV": {"r²SCAN": 534.58, "HSE06": 534.48, "PBEsol": 534.78}, "shifts": [{"from": "free RuO4's O bonded to Ru", "eV": {"r²SCAN": -4.74, "HSE06": -4.9, "PBEsol": -4.63}, "initial-state_part_in_r²SCAN_eV": -2.73, "final-state_part_in_r²SCAN_eV": -2.01}], "in_r²SCAN": {"bader_charge_without_and_with_the_hole_e": [-1.03, -0.68], "species'_gain_of_bader_electrons_with_the_hole": 0.41, "correction_for_the_hole's_images_already_included_eV": 2.55}}, {"line": "O 1s", "atom": "O4", "which_is": "O in HO4Ru, bonded to H and Ru", "atoms_like_it_with_itself": 1, "bond_lengths_ang": {"H": [0.97], "Ru": [1.92]}, "hydrogen_bonds": ["accepted from O, 1.94 Å from the H"], "height_over_the_clean_face's_outermost_heavy_atom_ang": 0.8, "binding_energy_eV": {"r²SCAN": 535.88, "HSE06": 535.77, "PBEsol": 535.99}, "shifts": [{"from": "free RuO4's O bonded to Ru", "eV": {"r²SCAN": -3.43, "HSE06": -3.61, "PBEsol": -3.43}, "initial-state_part_in_r²SCAN_eV": -2.41, "final-state_part_in_r²SCAN_eV": -1.02}], "in_r²SCAN": {"bader_charge_without_and_with_the_hole_e": [-1.11, -0.74], "species'_gain_of_bader_electrons_with_the_hole": 0.27, "correction_for_the_hole's_images_already_included_eV": 2.69}}, {"line": "O 1s", "atom": "O5", "which_is": "O in HO4Ru, bonded to Ru", "atoms_like_it_with_itself": 1, "bond_lengths_ang": {"Ru": [1.64]}, "height_over_the_clean_face's_outermost_heavy_atom_ang": 2.5, "doubt": "Its energy was slow to settle, probably as electrons drifted into a level that the hole pulls down. So every functional's value may include some or all of that transfer, and a measured line may be split, or lie higher. ", "binding_energy_eV": {"r²SCAN": 535.19, "HSE06": 535.15, "PBEsol": 535.41}, "shifts": [{"from": "free RuO4's O bonded to Ru", "eV": {"r²SCAN": -4.13, "HSE06": -4.23, "PBEsol": -4.0}, "initial-state_part_in_r²SCAN_eV": -1.86, "final-state_part_in_r²SCAN_eV": -2.27}], "in_r²SCAN": {"bader_charge_without_and_with_the_hole_e": [-0.63, -0.41], "species'_gain_of_bader_electrons_with_the_hole": 0.39, "correction_for_the_hole's_images_already_included_eV": 2.69}}, {"line": "Ge 3d5/2", "atom": "Ge6", "which_is": "surface Ge bonded to 2 Ge, and to 2 O of the species", "atoms_like_it_with_itself": 1, "bond_lengths_ang": {"Ge": [2.45, 2.45], "species O": [1.77, 1.87]}, "height_over_the_clean_face's_outermost_heavy_atom_ang": -1.6, "binding_energy_eV": {"r²SCAN": 34.74, "HSE06": 34.89, "PBEsol": 34.68}, "shifts": [{"from": "the substrate's own line", "eV": {"r²SCAN": 0.89, "HSE06": 0.94, "PBEsol": 0.81}, "initial-state_part_in_r²SCAN_eV": 0.43, "final-state_part_in_r²SCAN_eV": 0.46}], "in_r²SCAN": {"bader_charge_without_and_with_the_hole_e": [1.12, 1.04], "correction_for_the_hole's_images_already_included_eV": 2.39}}, {"line": "Ge 3d5/2", "atom": "Ge7", "which_is": "surface Ge bonded to O and 2 Ge, and to O of the species", "atoms_like_it_with_itself": 1, "bond_lengths_ang": {"O": [1.77], "Ge": [2.43, 2.44], "species O": [1.83]}, "height_over_the_clean_face's_outermost_heavy_atom_ang": -1.6, "binding_energy_eV": {"r²SCAN": 34.87, "HSE06": 35.01, "PBEsol": 34.8}, "shifts": [{"from": "the substrate's own line", "eV": {"r²SCAN": 1.02, "HSE06": 1.05, "PBEsol": 0.93}, "initial-state_part_in_r²SCAN_eV": 0.51, "final-state_part_in_r²SCAN_eV": 0.51}], "in_r²SCAN": {"bader_charge_without_and_with_the_hole_e": [1.19, 1.11], "correction_for_the_hole's_images_already_included_eV": 2.32}}], "agreement_of_the_functionals": {"shifts_whose_sign_they_agree_on": 7, "shifts_whose_sign_they_disagree_on": 0, "their_mean_span": "0.21 eV, or 6% of the shifts' mean size"}, "clean_face's_top_atoms'_binding_energies_in_r²SCAN_eV": ["O bonded to H and Ge, 0.0 Å deep: 536.06", "Ge bonded to O and 3 Ge, 1.7 Å deep: 34.35", "Ge bonded to H and 3 Ge, 1.6 Å deep: 33.93", "Ge bonded to 4 Ge, 2.9 Å deep: 33.77"], "structure": {"about": "In Å, with z along the outward normal. The atoms with lines are numbered, and the rest of the species and the slab's nearest atoms follow.", "cell_ang": [[11.313, 0.0, 0.0], [0.0, 11.313, 0.0], [0.0, 0.0, 24.0]], "atoms": ["Ru1 0.00 0.00 0.00", "O2 -0.67 0.15 -1.98", "O3 1.05 -1.32 -0.96", "O4 0.74 1.76 -0.23", "O5 -0.77 -0.40 1.40", "Ge6 0.58 -1.07 -2.66", "Ge7 -1.83 1.38 -2.69", "H 1.58 1.80 0.25", "O -2.57 2.15 -1.28", "H 0.65 3.67 -0.55", "H -3.13 1.53 -0.79", "Ge -0.51 2.97 -3.96", "Ge -3.39 0.05 -4.01", "Ge 2.22 0.21 -3.96", "Ge -0.67 -2.72 -3.96", "H 3.56 1.68 -1.24", "O 0.99 4.44 -1.04", "Ge 1.39 3.86 -2.67", "Ge 3.15 2.07 -2.67"]}, "run_times": ["the ground state of a slab in VASP, in PBEsol and then r²SCAN, with its answer to a field (89 atoms): 1,665 s on 16 vCPUs (AMD EPYC).", "the ground state of a slab in VASP, in PBEsol and then r²SCAN and then HSE06 (89 atoms): 1,838 s on 16 vCPUs (Intel Xeon).", "a core hole of a slab in VASP, in PBEsol and then r²SCAN, 7 runs (89 atoms): 634 to 1,350 s each on 16 vCPUs (AMD EPYC, Intel Xeon).", "a core hole of a slab in VASP, in PBEsol and then r²SCAN and then HSE06, 7 runs (89 atoms): 1,474 to 1,983 s each on 16 vCPUs (AMD EPYC, Intel Xeon)."]}